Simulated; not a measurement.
{"material": "amorphous Ge₃₇Te₄₈Se₁₅", "family": "selector and phase-change alloys", "design": {"base": "Te", "second": "Se", "second_percent": 15, "third": "Ge", "third_percent": 37, "fourth": null, "fourth_percent": 0}, "nominal_atomic_percent": {"Ge": 37.0, "Se": 15.0, "Te": 48.0}, "method": "One cell of this glass, which learned potentials quenched from the melt and DFT then relaxed. One cell's values scatter about the glass's. The melts were cooled under a load, which was chosen to bring six trial glasses near their measured densities. So fast a quench leaves more disorder than a real glass has, and the composition may really crystallise or unmix. VASP then calculated the cells in r²SCAN+rVV10 at one k-point, without spin. A cell counts as relaxed if no force is over 0.15 eV/Å. A learned potential proposes how the ions follow a strain or a field, and directions in which it slides are pinned. That can leave one cell's modulus a fifth too high. The moduli are Voigt's averages, an upper bound. Neighbours are counted within 0.4 Å of the sum of their covalent radii but not across four-membered rings, and their means are over the atoms. The mean bond length averages each kind of bond's median. The formation energy is from the elements' crystals and molecules, whose runs had their own cutoff and k-meshes, with no correction. The electrons' responses are plain r²SCAN's. The spectrum is of independent electrons on a finer mesh, with the empty bands raised by HSE06's shift. Tauc's line is fitted where α is 100,000 to 400,000 per cm. The index is at 1550 nm, from that spectrum alone. The index leaves out the defects' absorption, below the Tauc gap or under 0.25 eV in r²SCAN. A nearly gapless cell's index can be a fifth from the others'.", "check_against_measurements": {"summary": "Against measurements on chalcogenide films and glasses, this method's mean error, and its root-mean-square error in a change, were: density 3% low and 4% (32 cases, and 1 with no value); Young's modulus 14% low and 20% (32 cases); index 7% high and 11% (18 cases); dielectric constant κ 4% high and 24% (8 cases, and 2 with no value); Tauc gap 22% low and 29% (27 cases). Over amorphous materials of all sorts, they were 1% high and 2% for 50 bond lengths, and 1% high and 13% for 53 coordination numbers. Between like materials the Tauc gap did no better than predicting no change. There were too few cases to judge dielectric constant κ. No formation energy or thermal conductivity was compared.", "properties": {"density": {"bar": "met", "least_change_taken_as_resolved": "10%"}, "Young's modulus": {"bar": "missed, with an error in a change of 20%, against a bar of 13% and 44% for predicting no change", "least_change_taken_as_resolved": "22%"}, "refractive index": {"bar": "missed, with an error in a change of 11%, against a bar of 3.5% and 22% for predicting no change", "least_change_taken_as_resolved": "13%"}, "mean bond length": {"bar": "missed, with an error in a change of 2.7% among films, against a bar of 2% and 22% for predicting no change", "least_change_taken_as_resolved": "4%"}, "mean coordination number": {"bar": "missed, with an error in a change of 13% (15% among films), against a bar of 10% and 69% for predicting no change", "least_change_taken_as_resolved": "17%"}}, "failed": {"Tauc gap, between like materials": "an error in a change of 29%, against a bar of 9% and 24% for predicting no change"}}, "atoms_in_the_cell": {"Ge": 37, "Se": 15, "Te": 48}, "density_g_per_cm3": 5.328, "youngs_modulus_gpa": 25.313, "mean_coordination": 2.76, "mean_bond_length_angstrom": 2.625, "formation_energy_ev_per_atom": -0.011, "bulk_modulus_gpa": 18.773, "shear_modulus_gpa": 9.924, "failures": [], "structure_from_the_learned_potential": {"cubic_cell_side_angstrom": 14.589, "positions_angstrom": {"Ge": [[6.086, 1.163, 4.041], [12.817, 10.059, 0.323], [7.573, 0.676, 14.007], [13.874, 13.128, 14.078], [1.143, 2.645, 3.424], [12.818, 0.659, 5.68], [11.1, 11.524, 9.792], [3.602, 10.331, 8.646], [3.554, 6.187, 10.538], [2.958, 14.318, 13.189], [1.357, 8.763, 0.843], [4.81, 7.42, 0.76], [0.34, 1.951, 14.051], [7.066, 0.856, 7.502], [1.502, 3.82, 8.586], [9.458, 2.176, 6.122], [0.101, 4.946, 14.363], [3.734, 10.926, 1.643], [9.686, 0.734, 2.828], [2.224, 7.202, 6.636], [6.43, 12.423, 9.315], [11.763, 7.791, 8.185], [6.166, 8.846, 11.185], [14.204, 11.02, 7.653], [8.31, 11.721, 12.479], [12.776, 6.984, 12.292], [11.781, 4.157, 2.886], [4.695, 12.88, 6.223], [11.324, 6.939, 0.972], [3.61, 8.21, 4.036], [8.925, 3.654, 9.047], [8.918, 0.491, 10.489], [11.661, 10.098, 5.201], [2.53, 1.931, 5.437], [4.109, 0.546, 2.526], [0.544, 0.113, 10.574], [5.974, 4.232, 0.084]], "Se": [[2.847, 2.474, 1.718], [1.883, 12.874, 11.549], [5.554, 1.88, 14.443], [6.841, 13.752, 5.046], [2.683, 6.962, 2.224], [0.488, 7.242, 13.286], [7.107, 2.336, 9.844], [1.197, 14.286, 0.414], [12.187, 5.104, 14.135], [8.048, 2.459, 3.307], [3.635, 9.588, 14.27], [8.5, 13.558, 8.471], [4.937, 14.363, 8.271], [3.772, 4.285, 8.943], [1.657, 8.985, 5.141]], "Te": [[10.795, 1.858, 8.7], [9.999, 5.5, 10.619], [10.619, 12.78, 12.309], [12.152, 5.332, 8.877], [2.074, 12.255, 7.852], [8.776, 6.138, 1.778], [0.014, 10.82, 13.126], [10.993, 8.744, 13.574], [4.628, 6.658, 5.834], [11.873, 1.729, 1.586], [12.175, 12.381, 1.345], [5.0, 2.848, 5.737], [9.22, 8.174, 7.606], [8.35, 13.667, 1.328], [8.264, 4.689, 6.789], [0.518, 5.221, 6.608], [7.607, 10.488, 0.096], [5.462, 9.864, 3.282], [9.533, 2.23, 13.345], [3.973, 5.421, 13.58], [13.134, 0.507, 12.472], [6.045, 5.203, 2.483], [12.874, 7.884, 5.853], [8.193, 4.68, 13.289], [9.031, 7.435, 4.235], [13.032, 13.178, 8.896], [1.39, 11.114, 2.594], [6.043, 6.769, 9.727], [2.535, 14.077, 4.404], [9.916, 9.895, 3.231], [4.707, 13.204, 0.749], [6.594, 13.718, 12.054], [0.086, 3.93, 10.776], [14.044, 0.548, 3.215], [7.143, 8.018, 13.482], [13.541, 11.833, 5.065], [9.963, 10.805, 7.093], [13.375, 8.26, 2.182], [2.121, 2.273, 11.997], [4.139, 10.51, 11.207], [1.264, 1.396, 7.66], [2.093, 8.196, 9.0], [12.697, 9.284, 10.105], [5.859, 10.452, 7.323], [14.436, 4.868, 2.711], [8.31, 10.14, 10.43], [11.952, 3.268, 5.429], [10.487, 14.041, 4.924]]}}, "structure_relaxed_by_dft": {"cubic_cell_side_angstrom": 14.605, "positions_angstrom": {"Ge": [[6.047, 1.081, 4.027], [12.831, 10.039, 0.302], [7.589, 0.774, 14.04], [13.889, 13.178, 14.109], [1.173, 2.713, 3.505], [12.911, 0.681, 5.607], [11.031, 11.521, 9.936], [3.57, 10.401, 8.642], [3.502, 6.19, 10.652], [2.817, 14.208, 12.794], [1.369, 8.85, 1.002], [4.823, 7.46, 0.832], [0.593, 1.904, 14.163], [7.093, 0.884, 7.497], [1.543, 3.798, 8.692], [9.52, 2.264, 6.027], [0.094, 4.976, 14.29], [3.865, 10.982, 1.695], [9.705, 0.883, 2.79], [2.202, 7.196, 6.705], [6.423, 12.452, 9.337], [11.853, 7.72, 8.258], [6.107, 8.971, 11.296], [14.192, 10.998, 7.624], [8.355, 11.782, 12.474], [12.744, 7.066, 12.266], [11.877, 4.415, 2.953], [4.778, 12.808, 6.097], [11.335, 6.845, 0.965], [3.656, 8.215, 4.112], [8.981, 3.646, 9.003], [8.937, 0.468, 10.479], [11.679, 10.04, 5.161], [2.522, 1.864, 5.528], [4.078, 0.481, 2.564], [0.058, 0.074, 10.385], [5.791, 4.186, 0.057]], "Se": [[2.866, 2.46, 1.781], [1.462, 12.855, 11.264], [5.454, 1.814, 14.488], [6.908, 13.684, 4.928], [2.699, 7.016, 2.273], [0.447, 7.304, 13.379], [7.123, 2.299, 9.771], [1.369, 14.134, 0.287], [12.195, 5.044, 14.105], [7.912, 2.492, 3.256], [3.567, 9.624, 14.355], [8.51, 13.523, 8.493], [4.978, 14.321, 8.178], [3.81, 4.286, 9.029], [1.669, 8.984, 5.182]], "Te": [[10.789, 1.805, 8.564], [10.132, 5.343, 10.687], [10.676, 12.852, 12.342], [12.307, 5.234, 8.962], [2.019, 12.249, 7.657], [8.835, 5.989, 1.753], [14.58, 10.891, 13.064], [10.947, 8.711, 13.608], [4.619, 6.635, 5.925], [11.893, 1.996, 1.616], [12.305, 12.36, 1.416], [5.002, 2.756, 5.752], [9.312, 8.052, 7.545], [8.66, 13.751, 1.181], [8.264, 4.765, 6.79], [0.489, 5.201, 6.726], [7.541, 10.598, 0.088], [5.556, 9.799, 3.315], [9.402, 2.568, 13.556], [3.81, 5.514, 13.665], [13.104, 0.636, 12.617], [6.03, 5.161, 2.451], [12.971, 7.868, 5.897], [7.6, 4.538, 12.815], [9.25, 7.177, 4.301], [12.903, 13.177, 8.819], [1.57, 11.168, 2.77], [6.005, 6.851, 9.871], [2.427, 14.04, 4.374], [9.842, 9.719, 3.279], [4.868, 13.236, 0.855], [6.66, 13.828, 12.035], [0.208, 3.926, 10.969], [14.073, 0.635, 3.09], [7.13, 8.106, 13.548], [13.533, 11.856, 5.083], [10.064, 10.714, 7.107], [13.369, 8.215, 2.181], [2.344, 2.281, 12.079], [4.045, 10.628, 11.248], [1.293, 1.357, 7.798], [2.091, 8.252, 9.061], [12.735, 9.292, 10.184], [5.919, 10.498, 7.382], [14.563, 4.937, 2.632], [8.283, 10.167, 10.432], [12.052, 3.345, 5.443], [10.6, 14.108, 4.805]]}}, "run_times": ["melt and quench on a learned NEP in LAMMPS, and an anneal on PET-MAD-S 1.6, 6 runs (100 atoms): 685 to 817 s each on 4 vCPUs (Intel Xeon).", "r²SCAN+rVV10 relaxation in VASP, 6 runs (100 atoms): 438 to 1,499 s each on 16 vCPUs (AMD EPYC, Intel Xeon).", "r²SCAN response to a field in VASP, 4 runs (100 atoms): 1,495 to 4,626 s each on 16 vCPUs (AMD EPYC, Intel Xeon).", "r²SCAN+rVV10 force constants in VASP, 4 runs (100 atoms): 419 to 630 s each on 16 vCPUs (AMD EPYC, Intel Xeon).", "r²SCAN+rVV10 elastic constants in VASP, 6 runs (100 atoms): 762 to 1,720 s each on 16 vCPUs (AMD EPYC).", "HSE06 levels in VASP, 4 runs (100 atoms): 165 to 248 s each on 16 vCPUs (AMD EPYC).", "r²SCAN optical spectrum in VASP, 4 runs (100 atoms): 334 to 743 s each on 16 vCPUs (AMD EPYC, Intel Xeon)."]}